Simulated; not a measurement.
{"formula": "LiHgPu2O8", "space_group": "Cmmm", "property": "magnetic ground state among collinear orders", "method": {"name": "r²SCAN", "program": "dft", "known_error": "On compounds of Ce, Yb and the actinides in our tests, it told rightly whether a magnet has a net moment or is an antiferromagnet in 29 of 41, and gave moments to 30 of 43 that have no magnetic order."}, "notes": ["The moments are spins alone, and a site's is that within a sphere whose radius is about 0.4 of its atom's shortest bond.", "A label such as O1 counts that element's sites, in the structure's order.", "The values with spin–orbit coupling rest on a further run, with no atom moved and the spins started along c. All the others leave it out. A small change in an actinide's spin doesn't show that the coupling matters little.", "A partly filled 5f shell has several states in r²SCAN, and a calculation can end in one that is up to 0.1 eV per atom above the lowest, with another gap and another ranking of the magnetic orders.", "The moments on plutonium are the spins alone, without the orbital moment, which opposes the spin and is usually as large or larger. The real moments on plutonium, and their order, may be quite different, or they may vanish.", "r²SCAN puts the filled 5f levels of plutonium too high and the empty ones too low, so the real gap may be much wider than r²SCAN's, as it was by 1.5 to 2 eV in our tests of three dioxides."], "caution": "Some of these results are doubtful; see the notes after them.", "values": {"magnetic_order": "ferromagnetic", "kind_of_order_is_decided_in_this_method": false, "net_moment_μB_per_formula_unit": 3.0, "magnetisation_T": 0.21, "site_moments_μB": {"Pu": 1.44, "O1": -0.13, "O2": -0.07, "O3": -0.09}, "with_spin_orbit": {"sizes_of_spin_moments_μB": {"Pu": 1.3}, "net_spin_moment_μB_per_formula_unit": 2.77}, "without_it_on_the_same_k_points": {"sizes_of_spin_moments_μB": {"Pu": 1.44}, "net_spin_moment_μB_per_formula_unit": 3.0}, "list_of_orders": [{"order": "parallel spins", "energy_meV_per_magnetic_atom": 0}, {"order": "spins opposed in none of the Pu–Pu pairs at 3.39 Å, none at 3.71 Å, half at 4.84 Å and all at 6.62 Å", "energy_meV_per_magnetic_atom": 0.0}, {"order": "spins opposed in none of the Pu–Pu pairs at 3.39 Å, none at 3.71 Å, half at 4.84 Å and none at 6.62 Å", "energy_meV_per_magnetic_atom": 0.1}, {"order": "spins opposed in none of the Pu–Pu pairs at 3.39 Å, none at 3.71 Å, all at 4.84 Å and none at 6.62 Å", "energy_meV_per_magnetic_atom": 0.4}, {"order": "spins opposed in all of the Pu–Pu pairs at 3.39 Å, none at 3.71 Å, none at 4.84 Å and none at 6.62 Å", "energy_meV_per_magnetic_atom": 73}]}, "structure": {"cell": {"a": 6.619, "b": 7.068, "c": 7.093}, "sites": [["Li", "2a", 0, 0, 0], ["Hg", "2d", 0, 0, 0.5], ["Pu", "4l", 0, 0.5, 0.2388], ["O", "4g", 0.304, 0, 0], ["O", "4h", 0.3067, 0, 0.5], ["O", "8n", 0, 0.2446, 0.2325]], "relaxed_in": "r²SCAN", "starting_structure": "a calculated one from the Alexandria database"}, "ground_state": {"method": "r²SCAN", "program": "dft", "energy_above_hull_meV_per_atom": 64}, "notes_on_the_results": {"notes": ["By their coarse meshes of k-points, the list's energies can be several meV off.", "The magnetic order is undecided, since the lowest states are too close to rank with confidence. One of them has opposed spins and no net moment, and the values are for another.", "This is the lowest state found from 15 collinear starts. The list's distances and energies, per Pu, are from rougher runs with fewer k-points, on the structure relaxed from parallel spins. With the full k-points, and relaxed only where that promised a gain, the best other state lies within 0.1 meV per Pu of it. The gap depends on the order: in r²SCAN and on the same k-points, another state, with opposed spins and no net moment, has a gap that is 0.07 eV wider. The list leaves out further states, from +7.4 up."]}}